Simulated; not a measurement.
{"formula": "AlAs", "space_group": "F-43m", "property": "the gap in a hybrid whose share of exact exchange follows the crystal's screening", "method": {"name": "a dielectric-dependent hybrid, starting from the crystal as relaxed in r²SCAN", "program": "dft", "run_in": "DD-r²SCANH with spin–orbit coupling", "in_general": "DD-r²SCANH is r²SCAN with a share 1/ε∞ of exact exchange at every range. Elements beyond Ni bring spin–orbit coupling, except beside some lanthanides. Zero-point motion, narrowing wide gaps by up to 1 eV, is omitted. Allowing for both, over 39 solids (Riemelmoser et al., 2026, Nat. Commun. 17, 8323) its mean error was 0.1 eV for gaps under 4.5 eV and 0.4 above. HSE06 rivals it only below 2 eV. The DFT code gives the permittivity and the levels, and our own scripts find the band edges among them.", "caveats": ["This hybrid has no fitted number, but its authors chose r²SCAN as its base by agreement with measured band gaps, and this crystal may have been among those compared."]}, "notes": ["The DFT code calculated the crystal as relaxed in r²SCAN, with no atom moved, in the dielectric-dependent hybrid DD-r²SCANH, which here is r²SCAN with 12.2% exact exchange at every range.", "That share is the inverse of the electronic permittivity, which by perturbation theory in r²SCAN is 8.21."], "values": {"band_gap_by_DD-r²SCANH_in_eV": 2.26, "excess_of_the_least_direct_gap_over_the_band_gap_by_DD-r²SCANH_in_eV": 0.86, "electronic_permittivity_by_r²SCAN": 8.21}, "structure": {"cell": {"a": 5.678}, "sites": [["Al", "4a", 0, 0, 0], ["As", "4c", 0.25, 0.25, 0.25]], "relaxed_in": "r²SCAN", "starting_structure": "a measured one from the Crystallography Open Database"}, "notes_on_the_results": {"notes": ["Band gap in DD-r²SCANH, with spin–orbit coupling: 2.26 eV, indirect, from Γ to X. The least direct gap is 3.12 eV, at Γ. Without the coupling the band gap is 2.36 eV."]}, "run_times": {"this_calculation": ["r²SCAN DFPT permittivity and Born charges with their ground state (2 atoms, 7×7×7 k-mesh, 8×8×8 k-mesh for the field's response in a reduced basis): 14 s on 4 vCPUs (Intel Xeon).", "r²SCAN-based global hybrid single point with band energies (2 atoms, 6×6×6 k-mesh, bands at 1 k-point): 4 s on 16 vCPUs (Intel Xeon).", "r²SCAN+SOC single point with band energies (2 atoms, 5×5×5 k-mesh, with a search for the band edges over many further k-points): 6 s on 4 vCPUs (Intel Xeon).", "r²SCAN-based global hybrid+SOC single point (2 atoms, 6×6×6 k-mesh): 9 s on 16 vCPUs (Intel Xeon).", "Together these used 4.8 vCPU-minutes."]}}